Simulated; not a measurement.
{"formula": "Cu2MgSn3S8", "space_group": "R-3m", "property": "electronic permittivity and Born charges", "method": {"name": "HSE06 perturbation theory, with the ions held, on the structure from r²SCAN", "program": "dft", "known_error": "In our tests of HSE06 on 19 crystals without moments, the electronic permittivity was typically 2% from the measured one, and at worst 35% too low."}, "notes": ["The indices and the reflectance, at normal incidence, hold well below the gap and above the vibrations, and the polarisability is by Clausius and Mossotti's relation. A single permittivity is a mean over directions, and the single index and the reflectance follow from the mean electronic permittivity. The principal indices are listed lowest first, and the birefringence is their spread.", "Tensors have x along a and y in the plane of a and b, and a Born tensor is that of the atom at its site's listed position, with a row for each direction of the field. An element's sites are numbered in the structure's order.", "The structure's stability wasn't tested in HSE06.", "The values leave out spin–orbit coupling.", "The remaining notes are on the crystal's structure and ground state.", "r²SCAN puts Cu's and Ag's filled d levels too high, so such a compound's gap is typically 0.6 to 1.1 eV too narrow, and can close."], "caution": "Some of these results are doubtful; see the notes after them.", "structure": {"cell": {"a": 7.408, "c": 17.951}, "sites": [["Cu", "6c", 0, 0, 0.388], ["Mg", "3a", 0, 0, 0], ["Sn", "9d", 0.5, 0, 0.5], ["S", "6c", 0, 0, 0.2509], ["S", "18h", 0.1606, 0.8394, 0.0849]], "relaxed_in": "r²SCAN", "starting_structure": "a guess, made by putting other elements into another crystal's structure, and relaxing or resizing it with learned potentials"}, "values": {"electronic_permittivity": 7.43, "refractive_index": 2.73, "principal_refractive_indices": [2.63, 2.772, 2.772], "birefringence": 0.143, "reflectance_below_the_gap": 0.215, "electronic_polarisability_Å3_per_formula_unit": 46.3, "electronic_permittivity_tensor": [[7.69, 0, 0], [0, 7.69, 0], [0, 0, 6.91]], "born_charges_e": [{"site": "Cu", "mean": 0.63, "tensor": [[0.45, 0, 0], [0, 0.45, 0], [0, 0, 0.98]]}, {"site": "Mg", "mean": 2.12, "tensor": [[1.7, 0, 0], [0, 1.7, 0], [0, 0, 2.97]]}, {"site": "Sn", "mean": 4.08, "tensor": [[4.04, 0, 0], [0, 5.28, -0.43], [0, -0.12, 2.92]]}, {"site": "S1", "mean": -2.24, "tensor": [[-2.41, 0, 0], [0, -2.41, 0], [0, 0, -1.9]]}, {"site": "S2", "mean": -1.86, "tensor": [[-1.81, -0.26, 0.18], [-0.26, -2.11, -0.1], [0.1, -0.06, -1.65]]}]}, "ground_state": {"method": "r²SCAN", "program": "dft", "energy_above_hull_meV_per_atom": 0, "magnetic_order": "none"}, "notes_on_the_results": {"notes": ["The DFT code puts the error of ε∞ from its k-points at 0.1, or 1.3% of its mean, which is within the 5% that we allow.", "Where the gap without exact exchange is narrow or closed, as it is here, HSE06's electronic permittivity can be far off.", "The remaining notes are on the crystal's structure and ground state.", "The crystal's relaxation moved far from the starting structure."]}, "run_times": {"this_property": ["HSE06 single point (14 atoms, 3×3×3 k-mesh): 16 s on 16 vCPUs (Intel Xeon).", "HSE06 DFPT permittivity and Born charges with their ground state (14 atoms, 3×3×3 k-mesh, 8×8×8 k-mesh for the field's response in a reduced basis, 2×2×2 k-mesh for the exact exchange in that response): 9.8 min on 32 vCPUs (Intel Xeon).", "Together these used 5.3 vCPU-hours."]}}